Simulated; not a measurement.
{"series": "Responses to fields and strains: Fluorite oxides with 2 Sc on cation sites and 2 P on cation sites, in a cell of 32 formula units, stress-free", "what_changes": "the host", "about": "These values are gathered from the members' own records, and the series may have further members that aren't given here. A pair of members is compared in the methods that have both. The methods disagree on it if two put it in opposite orders, each by more than any stated margin, and it's otherwise too close to tell if one is within that margin. Signs are counted likewise. A percentage is null where the mean size is within the margin. Agreement between methods doesn't show that they're right.", "quantities": [{"quantity": "the polar phase's mean static permittivity", "methods_and_checks": ["DFT, for one domain at 0 K, from structures that the learned potential PET-MAD proposed. Each functional has its own relaxations. Against measurements, the static permittivity of stress-free cells in r²SCAN+rVV10 had errors of −31 to +145% (8 values) in HfO2 and its alloys and −11 to +27% (6 values) in ZrO2 and its alloys."], "members": [{"member": "Hf0.5Zr0.5O2", "note": "Its own record lists a doubt. The polar phase's ions don't respond linearly to strains of ±0.5% in r²SCAN+rVV10, so its linear values may hold only for much smaller ones.", "r²SCAN+rVV10": 24.4, "PBEsol": 25.0, "LDA": 23.4, "HSE06": 29.9}, {"member": "HfO2", "r²SCAN+rVV10": 24.0, "r²SCAN": 24.8, "PBEsol": 25.4, "LDA": 24.2, "HSE06": 24.3}], "agreement": {"margin": 0.2, "all methods": {"on_each_member's_sign": {"agree": 2, "disagree": 0}, "on_each_pair's_order": {"agree": 0, "disagree": 1}}, "PBEsol against r²SCAN+rVV10": {"on_each_member's_sign": {"agree": 2, "disagree": 0}, "on_each_pair's_order": {"agree": 0, "disagree": 1}, "mean_difference": 1.0, "mean_absolute_difference_as_percent_of_the_mean_size": 4.1, "mean_absolute_difference_in_changes_between_members_as_percent_of_their_mean_size": 200.0}, "LDA against r²SCAN+rVV10": {"on_each_member's_sign": {"agree": 2, "disagree": 0}, "on_each_pair's_order": {"agree": 0, "disagree": 1}, "mean_difference": -0.4, "mean_absolute_difference_as_percent_of_the_mean_size": 2.5, "mean_absolute_difference_in_changes_between_members_as_percent_of_their_mean_size": 300.0}, "HSE06 against r²SCAN+rVV10": {"on_each_member's_sign": {"agree": 2, "disagree": 0}, "on_each_pair's_order": {"agree": 1, "disagree": 0}, "mean_difference": 2.9, "mean_absolute_difference_as_percent_of_the_mean_size": 12.0, "mean_absolute_difference_in_changes_between_members_as_percent_of_their_mean_size": 1300.0}}}, {"quantity": "the polar phase's e33, in C/m²", "methods_and_checks": ["DFT, for one domain at 0 K, from structures that the learned potential PET-MAD proposed. Each functional has its own relaxations. Signs are for an axis along the polarisation, as counted from the fluorite structure. This quantity wasn't checked against measurements in HfO2 or ZrO2."], "members": [{"member": "Hf0.5Zr0.5O2", "note": "Its own record lists a doubt. The polar phase's ions don't respond linearly to strains of ±0.5% in r²SCAN+rVV10, so its linear values may hold only for much smaller ones.", "r²SCAN+rVV10": -0.55, "PBEsol": -0.46, "LDA": -0.7, "HSE06": -0.13}, {"member": "HfO2", "r²SCAN+rVV10": -1.42, "r²SCAN": -1.38, "PBEsol": -1.34, "LDA": -1.43, "HSE06": -1.58}], "agreement": {"margin": 0.015, "all methods": {"on_each_member's_sign": {"agree": 2, "disagree": 0}, "on_each_pair's_order": {"agree": 1, "disagree": 0}}, "PBEsol against r²SCAN+rVV10": {"on_each_member's_sign": {"agree": 2, "disagree": 0}, "on_each_pair's_order": {"agree": 1, "disagree": 0}, "mean_difference": 0.085, "mean_absolute_difference_as_percent_of_the_mean_size": 8.6, "mean_absolute_difference_in_changes_between_members_as_percent_of_their_mean_size": 1.1}, "LDA against r²SCAN+rVV10": {"on_each_member's_sign": {"agree": 2, "disagree": 0}, "on_each_pair's_order": {"agree": 1, "disagree": 0}, "mean_difference": -0.08, "mean_absolute_difference_as_percent_of_the_mean_size": 8.1, "mean_absolute_difference_in_changes_between_members_as_percent_of_their_mean_size": 16.1}, "HSE06 against r²SCAN+rVV10": {"on_each_member's_sign": {"agree": 2, "disagree": 0}, "on_each_pair's_order": {"agree": 1, "disagree": 0}, "mean_difference": 0.13, "mean_absolute_difference_as_percent_of_the_mean_size": 29.4, "mean_absolute_difference_in_changes_between_members_as_percent_of_their_mean_size": 66.7}}}, {"quantity": "the polar phase's d33 with its plane clamped, in pm/V", "methods_and_checks": ["DFT, for one domain at 0 K, from structures that the learned potential PET-MAD proposed. Each functional has its own relaxations. Signs are for an axis along the polarisation, as counted from the fluorite structure. This quantity wasn't checked against measurements in HfO2 or ZrO2."], "members": [{"member": "Hf0.5Zr0.5O2", "note": "Its own record lists a doubt. The polar phase's softest strain has a modulus of 67 GPa in r²SCAN+rVV10, 65 GPa in PBEsol, 72 GPa in LDA and 43 GPa in HSE06, so the constants d that involve it are uncertain. The polar phase's ions don't respond linearly to strains of ±0.5% in r²SCAN+rVV10, so its linear values may hold only for much smaller ones.", "r²SCAN+rVV10": -1.37, "PBEsol": -1.18, "LDA": -1.82, "HSE06": 0.51}, {"member": "HfO2", "note": "Its own record lists a doubt. The polar phase's softest strain has a modulus of 52 GPa in r²SCAN+rVV10, 39 GPa in r²SCAN, 48 GPa in PBEsol, 62 GPa in LDA and 24 GPa in HSE06, so the constants d that involve it are uncertain.", "r²SCAN+rVV10": -3.87, "r²SCAN": -3.81, "PBEsol": -3.85, "LDA": -3.96, "HSE06": -4.58}], "agreement": {"margin": 0.05, "all methods": {"on_each_member's_sign": {"agree": 1, "disagree": 1}, "on_each_pair's_order": {"agree": 1, "disagree": 0}}, "PBEsol against r²SCAN+rVV10": {"on_each_member's_sign": {"agree": 2, "disagree": 0}, "on_each_pair's_order": {"agree": 1, "disagree": 0}, "mean_difference": 0.105, "mean_absolute_difference_as_percent_of_the_mean_size": 4.0, "mean_absolute_difference_in_changes_between_members_as_percent_of_their_mean_size": 6.8}, "LDA against r²SCAN+rVV10": {"on_each_member's_sign": {"agree": 2, "disagree": 0}, "on_each_pair's_order": {"agree": 1, "disagree": 0}, "mean_difference": -0.27, "mean_absolute_difference_as_percent_of_the_mean_size": 10.3, "mean_absolute_difference_in_changes_between_members_as_percent_of_their_mean_size": 14.4}, "HSE06 against r²SCAN+rVV10": {"on_each_member's_sign": {"agree": 1, "disagree": 1}, "on_each_pair's_order": {"agree": 1, "disagree": 0}, "mean_difference": 0.585, "mean_absolute_difference_as_percent_of_the_mean_size": 49.4, "mean_absolute_difference_in_changes_between_members_as_percent_of_their_mean_size": 103.6}}}, {"quantity": "the tetragonal phase's mean static permittivity", "methods_and_checks": ["DFT, for one domain at 0 K, from structures that the learned potential PET-MAD proposed. Each functional has its own relaxations. Against measurements, the static permittivity of stress-free cells in r²SCAN+rVV10 had errors of −31 to +145% (8 values) in HfO2 and its alloys and −11 to +27% (6 values) in ZrO2 and its alloys."], "members": [{"member": "Hf0.5Zr0.5O2", "note": "In every method the tetragonal cell has distorted with the cell's own period, and only 43 to 61% of the Hf and Zr that could have eight bonds keep them. That can halve its permittivity. In r²SCAN+rVV10 the tetragonal cell would deform if it were wholly free, so its permittivity is only that of a held cell. The other methods weren't tested for that. The tetragonal phase's ions don't respond linearly to fields of ±1 MV/cm in r²SCAN+rVV10, so its linear values may hold only for much smaller ones.", "PBEsol": 32.3, "LDA": 39.0, "HSE06": 28.1}, {"member": "HfO2", "note": "In every method the tetragonal cell has distorted with the cell's own period, and only 39 to 50% of the Hf and Zr that could have eight bonds keep them. That can halve its permittivity. In r²SCAN+rVV10 the tetragonal cell would deform if it were wholly free, so its permittivity is only that of a held cell. The other methods weren't tested for that. The tetragonal phase's ions don't respond linearly to fields of ±1 MV/cm in r²SCAN+rVV10, so its linear values may hold only for much smaller ones.", "LDA": 45.5, "HSE06": 34.4}]}, {"quantity": "the monoclinic phase's mean static permittivity", "methods_and_checks": ["DFT, for one domain at 0 K, from structures that the learned potential PET-MAD proposed. Each functional has its own relaxations. Against measurements, the static permittivity of stress-free cells in r²SCAN+rVV10 had errors of −31 to +145% (8 values) in HfO2 and its alloys and −11 to +27% (6 values) in ZrO2 and its alloys."], "members": [{"member": "Hf0.5Zr0.5O2", "r²SCAN+rVV10": 18.5, "r²SCAN": 19.1, "PBEsol": 19.4, "LDA": 18.2, "HSE06": 18.6}, {"member": "HfO2", "r²SCAN+rVV10": 16.8, "r²SCAN": 17.3, "PBEsol": 17.7, "LDA": 16.8, "HSE06": 16.9}], "agreement": {"margin": 0.2, "all methods": {"on_each_member's_sign": {"agree": 2, "disagree": 0}, "on_each_pair's_order": {"agree": 1, "disagree": 0}}, "r²SCAN against r²SCAN+rVV10": {"on_each_member's_sign": {"agree": 2, "disagree": 0}, "on_each_pair's_order": {"agree": 1, "disagree": 0}, "mean_difference": 0.55, "mean_absolute_difference_as_percent_of_the_mean_size": 3.1, "mean_absolute_difference_in_changes_between_members_as_percent_of_their_mean_size": 5.9}, "PBEsol against r²SCAN+rVV10": {"on_each_member's_sign": {"agree": 2, "disagree": 0}, "on_each_pair's_order": {"agree": 1, "disagree": 0}, "mean_difference": 0.9, "mean_absolute_difference_as_percent_of_the_mean_size": 5.1, "mean_absolute_difference_in_changes_between_members_as_percent_of_their_mean_size": 0.0}, "LDA against r²SCAN+rVV10": {"on_each_member's_sign": {"agree": 2, "disagree": 0}, "on_each_pair's_order": {"agree": 1, "disagree": 0}, "mean_difference": -0.15, "mean_absolute_difference_as_percent_of_the_mean_size": 0.8, "mean_absolute_difference_in_changes_between_members_as_percent_of_their_mean_size": 17.6}, "HSE06 against r²SCAN+rVV10": {"on_each_member's_sign": {"agree": 2, "disagree": 0}, "on_each_pair's_order": {"agree": 1, "disagree": 0}, "mean_difference": 0.1, "mean_absolute_difference_as_percent_of_the_mean_size": 0.6, "mean_absolute_difference_in_changes_between_members_as_percent_of_their_mean_size": 0.0}}}]}